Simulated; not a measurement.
{"formula": "NbSi2", "space_group": "P6_222", "property": "the formation energy and the cohesive energy", "method": {"name": "the RPA on formation and cohesion, starting from the crystal as relaxed in r²SCAN", "program": "VASP 6.6.1", "as_run": ["VASP calculated the energy by the RPA, with exact exchange, on r²SCAN's orbitals, for the structure that r²SCAN relaxed, and moved no atom."], "by_quantity": ["formation energy, cohesive energy: RPA"], "in_general": "Exact exchange plus correlation in the random-phase approximation (RPA), on r²SCAN's orbitals, for the relaxed crystal, its elements and most free atoms, without vibrations. It takes metals and magnets. In our tests it missed 41 measured formation enthalpies by 0.05 eV per atom on average, and r²SCAN by 0.07. Twelve light insulators' cohesive energies were 0.1 to 0.4 eV per atom below the measurements in Goldzak et al. (2022). VASP gives the exchange and correlation energies. In a second check, our DFT code repeats them for the crystal and most elements, but no free atom. Our own scripts combine and extrapolate runs with several cutoffs, k-meshes, boxes and frozen cores.", "caveats": ["The error is judged from the changes with the k-mesh and from tests against a second program. The cohesive energy's error also has an allowance for the free atoms, which is largest, and partly a guess, for an open d shell. Both errors leave out the RPA's own error.", "The RPA's orbitals, r²SCAN's and not PBEsol's, were chosen here partly because they matched measured energies and volumes slightly better, in tests that may have included this crystal."]}, "notes": ["VASP calculated the energy by the RPA, with exact exchange, on r²SCAN's orbitals, for the structure that r²SCAN relaxed, and moved no atom.", "The exact exchange has a correction for the frozen outer core of Si, from separate runs with and without those shells in the valence.", "The error is judged from the changes with the k-mesh and from tests against a second program. The cohesive energy's error also has an allowance for the free atoms, which is largest, and partly a guess, for an open d shell. Both errors leave out the RPA's own error. Between two forms of one formula the elements cancel, which usually leaves an error of 0.01 to 0.025 eV per atom. The calculations went as far as 48 k-points for NbSi₂, with reduced cutoffs on the finest mesh."], "structure": {"cell": {"a": 4.796, "c": 6.579}, "sites": [["Nb", "3c", 0.5, 0, 0], ["Si", "6i", 0.1584, 0.3168, 0]], "relaxed_in": "r²SCAN", "starting_structure": "a measured one from the Crystallography Open Database"}, "values": {"formation_energy_by_the_RPA_in_eV_per_atom": -0.51, "cohesive_energy_by_the_RPA_in_eV_per_atom": 5.8}, "notes_on_the_results": {"notes": ["Formation energy by the RPA: −0.51 ± 0.03 eV per atom, from bcc Nb (space group Im-3m) and Si (space group Fd-3m), whose energies were found beforehand. Solid Nb and Si are as r²SCAN+rVV10 relaxed them.", "r²SCAN itself gives a formation energy of −0.535 eV per atom.", "Cohesive energy by the RPA: 5.80 ± 0.10 eV per atom, from free atoms, without zero-point motion. For comparison, it gives 7.0 ± 0.3 for bcc Nb and 4.46 for Si, in eV per atom.", "r²SCAN itself gives a cohesive energy of 5.79 eV per atom. On the same structure as the RPA, exact exchange alone gives 2.3 eV per atom."], "on_the_method": {"uncertainty_of_the_calculation": {"formation energy": "0.03 eV per atom", "cohesive energy": "0.1 eV per atom"}}}, "run_times": {"this_calculation": ["Choice of k-meshes: 1 s on 4 vCPUs (AMD EPYC).", "VASP, r²SCAN ground state (9 atoms, 12×12×12 k-mesh): 3.7 min on 16 vCPUs (Intel Xeon).", "VASP, RPA@r²SCAN total energy with its ground state (9 atoms, 2×2×2 k-mesh, 460 eV cutoff, all bands, 307 eV response cutoff): 17 min on 32 vCPUs (AMD EPYC).", "VASP, EXX@r²SCAN energy with its ground state, 2 runs (9 atoms, 18 k-points): 78 s to 1.8 min each on 16 vCPUs (AMD EPYC).", "VASP, RPA@r²SCAN total energy at reduced cutoffs with its ground state (9 atoms, 2×2×2 k-mesh, 380 eV cutoff, bands to 220 eV, 150 eV response cutoff): 3.1 min on 16 vCPUs (AMD EPYC).", "VASP, RPA@r²SCAN total energy at reduced cutoffs with its ground state, 2 runs (9 atoms, 380 eV cutoff, bands to 220 eV, 150 eV response cutoff): 4.6 min (3×3×3 k-mesh) and 24 min (48 k-points) on 32 vCPUs (AMD EPYC).", "Together these used 27 vCPU-hours."]}}